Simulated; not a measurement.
{"formula": "MgTiO3", "space_group": "R-3", "property": "relaxed structure and ground state", "method": {"name": "r²SCAN", "program": "VASP 6.6.1", "in_general": "The crystal is relaxed with density functional theory in VASP, a plane-wave PAW code, using r²SCAN, a meta-GGA functional, with spin. DFT starts from a learned potential's guess (PET-MAD or PET-OMat) where that lies near the starting structure, and from the starting structure too where the guess goes far. A few collinear magnetic orders are tried wherever a moment survives, and the relaxation keeps the starting symmetry unless such an order lowers it. All this is at 0 K, for perfectly ordered crystals, without zero-point energy, spin–orbit coupling, a Hubbard U or long-range dispersion forces. VASP gives the energies, forces and stresses, and our own optimiser moves the atoms and the cell, with the stress corrected for the finite cutoff."}, "values": {"volume_Å3_per_atom": 10.2, "density_g_per_cm3": 3.91, "formation_energy_eV_per_atom": -3.261, "cohesive_energy_eV_per_atom": 6.22, "band_gap_eV": 4.06, "least_direct_gap_eV": 4.07, "magnetic_order": "none"}, "structure": {"cell": {"a": 5.049, "c": 13.859}, "sites": [["Mg", "6c", 0, 0, 0.1456], ["Ti", "6c", 0, 0, 0.3562], ["O", "18f", 0.0178, 0.3715, 0.9199]], "relaxed_in": "r²SCAN", "starting_structure": "a measured one from the Crystallography Open Database", "before_relaxation": {"space_group": "R-3", "cell": {"a": 5.054, "c": 13.898}, "sites": [["Mg", "6c", 0, 0, 0.1444], ["Ti", "6c", 0, 0, 0.355], ["O", "18f", 0.0174, 0.3726, 0.9203]]}}, "measured": ["Measured at an unlisted temperature: a = 5.054 Å and c = 13.898 Å (Yamanaka, American Mineralogist, 2005; COD 9003758). The relaxed volume is 0.5% smaller. In the measured cell, the relaxed fractional coordinates put every atom within 0.02 Å of its measured place."], "notes_on_the_results": {"notes": ["Relaxed MgTiO₃: space group R-3, 10 atoms in the primitive cell, 10.20 Å³ per atom, 3.91 g/cm³", "Neighbours: Mg has 6 O (3 at 2.04 and 3 at 2.15 Å) [MgO₆ octahedron, angles 77 to 102°]. Ti has 6 O (3 at 1.86 and 3 at 2.10 Å) [TiO₆ octahedron, uneven bonds, angles 79 to 103°]. O has 2 Ti at 1.86 and 2.10 Å and 2 Mg at 2.04 and 2.15 Å. The shortest Mg–Ti distance is 2.92 Å, Mg–Mg 2.97 Å and Ti–Ti 2.98 Å.", "Formation energy: −3.261 eV per atom, from hcp Mg (space group P6_3/mmc), ω-Ti (space group P6/mmm, lower in r²SCAN than its usual form) and O₂ molecules.", "Cohesive energy: 6.22 eV per atom, from free atoms. The elements' own are Mg 1.71, Ti 4.67, O 2.81.", "Magnetism: no moments survive from a start with parallel spins.", "Band gap (r²SCAN): 4.06 eV, indirect, from a point near k = (0.43, −0.41, 0.33) to a point near k = (0.17, 0.33, 0.46). At their nearest, the two edges' k-points lie 0.24 Å⁻¹ apart. The least direct gap is 4.07 eV, at a point near k = (0.45, −0.44, 0.26). Here k is in the reciprocal axes of the conventional cell."]}, "run_times": {"this_calculation": ["VASP, r²SCAN single point, 2 runs (10 atoms): 1.8 min (4×4×4 k-mesh, spin-polarised, light settings) and 2.2 min (6×6×6 k-mesh) on 4 vCPUs (AMD EPYC).", "The learned potential PET-OMat, finite-difference Hessian to precondition DFT's relaxation (10 atoms): 6 s on 4 vCPUs (AMD EPYC).", "VASP, r²SCAN relaxation (10 atoms, 4×4×4 k-mesh, 2 steps): 2.5 min on 4 vCPUs (AMD EPYC).", "VASP, r²SCAN single point with band energies (10 atoms, 98 k-points, bands at 159 k-points): 6.3 min on 4 vCPUs (AMD EPYC).", "Together these used 52 vCPU-minutes."]}}